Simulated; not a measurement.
{"formula": "Ni2Pd3Pt3", "space_group": "Immm", "property": "magnetocrystalline anisotropy and orbital moments", "method": {"name": "r²SCAN with spin–orbit coupling, in the projected form, by second variation, summed by tetrahedra", "program": "dft", "known_error": "On 20 ferromagnetic metals in our tests, given their measured structures and orders, it had the measured easy direction for 16 and the anisotropy constant within a factor of two for 10, but another order can reverse its sign. r²SCAN has no unique form for spins that can tilt. On 60 random magnets with small cells, in the DFT code but with smearing, older PAW data and coarser k-meshes, the spin–orbit part in its multicollinear form, which we trust less, differed from the projected form's by a median of 21%, and had the other sign for 6. In the projected form, second variation came within 10% of self-consistent runs for 56 of the 58 of those that had both."}, "notes": ["The anisotropy field is 2K/M, the magnetic hardness is √(K/μ₀M²), and the bound on the energy product is for a coercivity as large as that field.", "With so heavy an element, second variation can be a third off a self-consistent result.", "The anisotropy is for 0 K, and includes the dipolar energy. We haven't tested the orbital moments against measurements.", "An element's sites are numbered as they come in the structure.", "The remaining notes are on the crystal's structure and ground state.", "r²SCAN can give a metal moments that are too large, or that the real one lacks, and can choose the wrong order."], "structure": {"cell": {"a": 3.876, "b": 3.887, "c": 14.938}, "sites": [["Ni", "4i", 0, 0, 0.2501], ["Pd", "2a", 0, 0, 0], ["Pd", "4j", 0.5, 0, 0.1353], ["Pt", "2c", 0.5, 0.5, 0], ["Pt", "4j", 0.5, 0, 0.3636]], "relaxed_in": "r²SCAN", "starting_structure": "a calculated one from the Alexandria database"}, "values": {"anisotropy_constant_MJ_per_m3": 0.76, "anisotropy_energy_meV_per_magnetic_atom": 0.27, "easy_axis": "a", "hard_axis": "c", "direction_is_clear_of_the_k_point_error": true, "anisotropy_field_T": 4.6, "magnetic_hardness_parameter": 2.37, "bound_on_the_energy_product_kJ_per_m3": 34, "spin_magnetisation_T": 0.41, "orbital_moments_μB": {"spins along a": {"Ni": 0.035, "Pd1": -0.011, "Pd2": 0.008, "Pt1": 0.091, "Pt2": 0.145}, "spins along b": {"Ni": 0.036, "Pd1": 0.005, "Pd2": 0.016, "Pt1": 0.067, "Pt2": 0.128}}}, "ground_state": {"method": "r²SCAN", "program": "dft", "energy_above_hull_meV_per_atom": 22, "magnetic_order": "ferromagnetic"}, "notes_on_the_results": {"notes": ["Spin–orbit coupling is added to the collinear state by second variation. In r²SCAN the spin moments within atomic spheres are Ni 1.11, Pd1 0.19, Pd2 0.35, Pt1 0.26, Pt2 0.42 μB. The magnetic atoms are taken to be those of Ni.", "The easiest direction is a. Spins along b cost 0.268 meV per magnetic atom more, and along c, the hardest, 1.657. The barrier between the first two is K = 0.76 MJ/m³, to within about 0.18 from the k-points and how they are summed.", "In meV per magnetic atom, the energy along b less that along a is made of +0.239 from spin–orbit coupling in second variation with smearing, +0.029 from removing the smearing and +0.000 from the dipolar fields between the atoms (without a sample's shape). Half the change in each element's spin–orbit energy is Ni −0.016, Pd −0.192, Pt +0.470. That splits what two elements cause together equally between them, and would add up to the first part if second order were exact.", "Orbital moments are means over a site's atoms, projected on orthogonalised (Löwdin) atomic orbitals, in second variation, and positive where parallel to the atom's spin.", "The dipolar part is summed over the spin density of the run without spin–orbit coupling. It leaves out each atom's field on itself, taking an atom to be all the points that lie nearest to it.", "In its projected form, r²SCAN sees the spin density only along the direction that is being tested, so a tilt of the spins away from that direction has no exchange field.", "The finest k-mesh has 12,960 points. The directions' energies are summed on it by tetrahedra, which have no smearing but converge more slowly with the k-mesh. The density, the spin and orbital moments and the elements' shares have a Gaussian smearing of 0.1 eV. The PAW data and the cutoff, of 627 eV, are the defaults of the DFT code."]}, "run_times": {"this_property": ["r²SCAN single point (8 atoms, 480 k-points, spin-polarised): 87 s on 4 vCPUs (Intel Xeon).", "NumPy and SciPy, dipolar sum over the spin density: 9 s on 4 vCPUs (Intel Xeon).", "r²SCAN single point with force-theorem magnetic anisotropy, continued from the converged state, 2 runs (8 atoms, 480 k-points, spin-polarised): 11 min (3,840-point k-mesh for the non-self-consistent bands) and 27 min (12,960-point k-mesh for the non-self-consistent bands) on 4 vCPUs (Intel Xeon).", "Together these used 2.6 vCPU-hours."]}}